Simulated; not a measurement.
{"series": "The step along [001] between (110) terraces, on the (210) faces of C11b crystals", "what_changes": "the crystal", "about": "These values are gathered from the members' own records, and the series may have further members that aren't given here. A pair of members is compared in the methods that have both. The methods disagree on it if two put it in opposite orders, each by more than any stated margin, and it's otherwise too close to tell if one is within that margin. Signs are counted likewise. A percentage is null where the mean size is within the margin. Agreement between methods doesn't show that they're right.", "quantities": [{"quantity": "the step's energy, in meV/Å", "methods_and_checks": ["Single points in VASP on PBEsol's structures, each stretched to the method's own bulk lattice, at 0 K and with no reconstruction. The slabs are about 18 Å thick, with 0.3 eV of smearing. The method missed our check against 13 measured step energies: r²SCAN+rVV10 was within 20% on Cu, Ag, Pt and Pb, but far off on TiN(111) and Nb(110). Its dipoles were 28% and 76% under two measured ones."], "members": [{"member": "MoSi₂", "r²SCAN+rVV10": 171.2, "PBEsol": 172.3, "RPBE": 137.1, "LDA": 176.1}, {"member": "WSi₂", "r²SCAN+rVV10": 148.0, "PBEsol": 148.2, "RPBE": 113.8, "LDA": 152.7}], "agreement": {"margin": 3.0, "all methods": {"on_each_member's_sign": {"agree": 2, "disagree": 0}, "on_each_pair's_order": {"agree": 1, "disagree": 0}}, "PBEsol against r²SCAN+rVV10": {"on_each_member's_sign": {"agree": 2, "disagree": 0}, "on_each_pair's_order": {"agree": 1, "disagree": 0}, "mean_difference": 0.65, "mean_absolute_difference_as_percent_of_the_mean_size": 0.4, "mean_absolute_difference_in_changes_between_members_as_percent_of_their_mean_size": 3.9}, "RPBE against r²SCAN+rVV10": {"on_each_member's_sign": {"agree": 2, "disagree": 0}, "on_each_pair's_order": {"agree": 1, "disagree": 0}, "mean_difference": -34.1, "mean_absolute_difference_as_percent_of_the_mean_size": 21.4, "mean_absolute_difference_in_changes_between_members_as_percent_of_their_mean_size": 0.4}, "LDA against r²SCAN+rVV10": {"on_each_member's_sign": {"agree": 2, "disagree": 0}, "on_each_pair's_order": {"agree": 1, "disagree": 0}, "mean_difference": 4.8, "mean_absolute_difference_as_percent_of_the_mean_size": 3.0, "mean_absolute_difference_in_changes_between_members_as_percent_of_their_mean_size": 0.9}}}, {"quantity": "the step's dipole, in debye for each period", "methods_and_checks": ["Single points in VASP on PBEsol's structures, each stretched to the method's own bulk lattice, at 0 K and with no reconstruction. The slabs are about 18 Å thick, with 0.3 eV of smearing. The method missed our check against 13 measured step energies: r²SCAN+rVV10 was within 20% on Cu, Ag, Pt and Pb, but far off on TiN(111) and Nb(110). Its dipoles were 28% and 76% under two measured ones."], "members": [{"member": "MoSi₂", "r²SCAN+rVV10": -0.769, "PBEsol": -0.594, "RPBE": -0.648, "LDA": -0.571}, {"member": "WSi₂", "r²SCAN+rVV10": -0.681, "PBEsol": -0.489, "RPBE": -0.537, "LDA": -0.474}], "agreement": {"margin": 0.02, "all methods": {"on_each_member's_sign": {"agree": 2, "disagree": 0}, "on_each_pair's_order": {"agree": 1, "disagree": 0}}, "PBEsol against r²SCAN+rVV10": {"on_each_member's_sign": {"agree": 2, "disagree": 0}, "on_each_pair's_order": {"agree": 1, "disagree": 0}, "mean_difference": 0.184, "mean_absolute_difference_as_percent_of_the_mean_size": 25.3, "mean_absolute_difference_in_changes_between_members_as_percent_of_their_mean_size": 19.3}, "RPBE against r²SCAN+rVV10": {"on_each_member's_sign": {"agree": 2, "disagree": 0}, "on_each_pair's_order": {"agree": 1, "disagree": 0}, "mean_difference": 0.133, "mean_absolute_difference_as_percent_of_the_mean_size": 18.3, "mean_absolute_difference_in_changes_between_members_as_percent_of_their_mean_size": 26.1}, "LDA against r²SCAN+rVV10": {"on_each_member's_sign": {"agree": 2, "disagree": 0}, "on_each_pair's_order": {"agree": 1, "disagree": 0}, "mean_difference": 0.203, "mean_absolute_difference_as_percent_of_the_mean_size": 27.9, "mean_absolute_difference_in_changes_between_members_as_percent_of_their_mean_size": 10.2}}}]}